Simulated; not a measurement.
{"formula": "Tl2SnAs2Se6", "space_group": "P-3", "property": "refractive index and optical absorption", "method": {"name": "r²SCAN+rVV10 by independent particles, moved to HSE06's gap, without excitons, local fields, phonons or spin–orbit coupling", "program": "dft", "known_error": "In our tests on 54 crystals with direct gaps over 1.2 eV, it missed the refractive index measured below the gap by 3% on average, while Abbe numbers were about a quarter too high, and absorption near the edge was often only half the measured."}, "notes": ["Local fields, which are strong in a molecule or a molecular ion, would lower the index most along its bonds, and can halve the birefringence. If p, d or f levels of Tl form a band edge, spin–orbit coupling mixes them, which can brighten a weak or forbidden transition, though not one that parity forbids, and can shrink the spread between polarisations.", "The onsets share the error of HSE06's gap. In our tests on 150 semiconductors to which it gave 1 to 4 eV, HSE06 missed the measured gap by 0.3 eV on average, and was up to about 1 eV too narrow in ionic ones.", "Coordinates of k are in the reciprocal axes of the conventional cell.", "The remaining notes are on the crystal's structure and ground state.", "Without spin–orbit coupling, a narrow gap in r²SCAN+rVV10 of a compound of Sb, Te, Hg or Tl can be too wide as well as too narrow."], "structure": {"cell": {"a": 7.017, "c": 7.291}, "sites": [["Tl", "2d", "1/3", "2/3", 0.3828], ["Sn", "1a", 0, 0, 0], ["As", "2d", "1/3", "2/3", 0.9262], ["Se", "6g", 0.1054, 0.333, 0.7605]], "relaxed_in": "r²SCAN+rVV10", "starting_structure": "a calculated one, made by putting other elements into a structure from the Materials Project or the Crystallography Open Database and relaxing it with the learned potential PET-OMat"}, "values": {"refractive_index_at_long_wavelengths": 3.15, "electronic_permittivity": 9.91, "refractive_index_at_589_nm": 3.29, "refractive_index_at_589_nm_by_polarisation": {"across c": 3.52, "along c": 2.8}, "birefringence_at_long_wavelengths": 0.309, "birefringence_at_589_nm": 0.723, "abbe_number": null, "onset_of_direct_absorption_at_1_per_μm_eV": 1.39, "onset_above_band_gap_eV": 0.26, "onset_of_direct_absorption_at_10_per_μm_eV": 1.65, "direct_absorption_at_589_nm_per_μm": 17, "efficiency_of_an_ideal_solar_cell_0.5_μm_thick_by_direct_absorption_percent": 25.0}, "ground_state": {"method": "r²SCAN+rVV10", "program": "dft", "energy_above_hull_meV_per_atom": 0, "magnetic_order": "none"}, "notes_on_the_results": {"notes": ["Every transition is moved up by 0.34 eV, which makes the least direct gap 1.39 eV, as in HSE06. The band gap in HSE06 is 1.13 eV, and without phonons nothing is absorbed between the two.", "The transition across r²SCAN+rVV10's least direct gap, at a point near k = (0.08, −0.06, 0.48), is weak: its Kane energy 2|p|²/m is 0.32 eV, as a mean over polarisations (0.48 across c and 0.00 along c). The first transition at that point whose mean Kane energy is 1 eV or more lies 0.80 eV higher.", "Some polarisation reaches 1 per μm at 1.39 eV, and at 1.47 eV all of them do, a spread of 0.09 eV. By axis, it is first reached at 1.39 eV across c and 1.47 eV along c.", "Up to 8 eV, the mean ε₂, smoothed by 0.1 eV, has peaks of 5.5 at 1.8 eV, 12 at 3.8 eV and 12 at 4.8 eV.", "Light of 589 nm lies above the direct gap, so the index there is the real part of a complex one, which we haven't tested and which can change fast with the wavelength. The mean index doesn't rise from 656 nm to 486, where it is 3.51 and 3.39, so it has no Abbe number.", "Sunlight (AM1.5G) offers 43.2 mA/cm² above the band gap of 1.13 eV, of which a film 500 nm thick on a mirror, with no reflection at its front, absorbs 32.6 by direct transitions. With only the radiative loss of a perfect absorber with that gap, a film's efficiency would be 25.0%."]}, "run_times": {"this_property": ["HSE06 single point with band energies (11 atoms, 4×4×4 k-mesh, bands at 3 k-points): 69 s on 16 vCPUs (Intel Xeon).", "r²SCAN+rVV10 single point with independent-particle optics (11 atoms, 5×5×5 k-mesh, 139 bands, k·p interpolation between the k-points): 74 s on 4 vCPUs (Intel Xeon).", "r²SCAN+rVV10 single point with independent-particle optics (11 atoms, 5×5×5 k-mesh, 1 k-point for the optics, 18 empty bands): 41 s on 4 vCPUs (Intel Xeon).", "Together these used 26 vCPU-minutes."]}}